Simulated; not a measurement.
{"material": "Ba₀.₅Pb₀.₅ZrO₃/Ba₀.₅Sr₀.₅Hf₀.₇₅Sn₀.₂₅O₃ on Ba₀.₅Sr₀.₅Hf₀.₇₅Sn₀.₂₅O₃(001)", "family": "junctions of perovskite oxides", "design": {"substrate": "Ba0.5Sr0.5Hf0.75Sn0.25O3", "face": "001", "first": "Ba0.5Pb0.5ZrO3", "second": "Ba0.5Sr0.5Hf0.75Sn0.25O3"}, "junction": "Ba₀.₅Pb₀.₅ZrO₃/Ba₀.₅Sr₀.₅Hf₀.₇₅Sn₀.₂₅O₃ on Ba₀.₅Sr₀.₅Hf₀.₇₅Sn₀.₂₅O₃(001)", "structure": "perovskite", "substrate": "Ba₀.₅Sr₀.₅Hf₀.₇₅Sn₀.₂₅O₃", "face": "(001)", "method": {"program": "dft", "version": "0.2.0 for most permittivities and relaxations of superlattices", "settings": "PAW at 520 eV. Each layer is relaxed in r²SCAN as a strained bulk crystal. Its band edges are those of a dielectric-dependent hybrid, which is PBE0 with its share of exact exchange set once to the inverse of the layer's electronic permittivity in r²SCAN. r²SCAN adds the shifts from a finer k-mesh and from spin–orbit coupling. The potentials at the atoms of an r²SCAN superlattice line up the two layers, whose middles are held while the interfaces relax, and the barriers are the mean of its two interfaces'."}, "check_against_measurements": {"summary": "The barrier for holes was compared with five measured junctions (Schafranek et al., 2011; Treske et al., 2015; Baniecki et al., 2017; Kim et al., 2019; Hoffmann et al., 2026), which are too few for a verdict. Two of the five are photoemission values that their authors think 0.3 and 0.4 eV too small, and two more junctions were left out since laboratories disagree. Its mean error was 0.58 eV in a value, more than the measured values' mean size of 0.34 eV, and 0.43 eV in a change between two junctions, which beats predicting no change (0.73 eV) only through one of the five. Two barriers calculated as 1.1 eV were measured as 0.16 and 0.30 eV, and one calculated as −0.54 eV as 0.15 eV. HSE06, which hadn't been chosen beforehand, did better on the same five, with 0.37 eV in a value and 0.16 eV in a change. The barrier for electrons did worse than predicting no change, with a mean error of 1.2 eV on six junctions, whose values were derived from valence offsets and gaps, or from tunnelling fits that their authors call underestimates (Kim et al., 2017 and 2019; Cho et al., 2021). Alloys and the gaps are unchecked.", "properties": {"barrier for holes": {"bar": "missed, with too few cases, an error in a change of 0.43 eV, against a bar of 0.35 and 0.73 for predicting no change, and an error in a value of 0.58 eV, against a bar of 0.17", "least_change_taken_as_resolved": "0.75 eV"}}, "failed": {"barrier for electrons": "an error in a change of 0.83 eV, against a bar of 0.13 and 0.27 for predicting no change"}}, "warnings": "An alloy is one small ordered cell, the interfaces are undoped, and the atoms don't vibrate. Whether a layer could be grown, or would relax its strain, separate or take another structure, is untested. Each bulk layer keeps a centre of inversion, so a ferroelectric is calculated unpolarised. The superlattice's free planes can polarise. In five junctions with a titanate, barring their moves in the plane changed the r²SCAN line-up by up to 0.05 eV. Relaxed in the DFT code's r²SCAN, eleven alloys' lattice constants lay from 0.1% below to 0.8% above the interpolated ones, so an alloy's strains can be out by that much. Two B cations in equal amounts are in rock-salt order, whose gap may be far from a random alloy's. The layers share an AO plane at one interface and a BO₂ plane at the other, and the barriers are the mean of the two. Those planes leave no charge even where the cations' valences differ, so any electron gas is left out.", "definitions": "The barrier for electrons is the second layer's conduction edge less the first's, and that for holes is the first's valence edge less the second's. Of the four methods, the last is the result, and the only one that the check against measurements speaks of. The substrate only sets the lattice in the plane. Strain is positive under tension, against a lattice that in an alloy is interpolated linearly between calculated ones.", "barriers_from_the_first_layer_into_the_second_eV": {"r²SCAN": {"electrons": 0.881, "holes": 0.494}, "HSE06": {"electrons": 0.921, "holes": 0.765}, "dielectric-dependent hybrid": {"electrons": 1.081, "holes": 0.999}, "that hybrid with spin–orbit coupling": {"electrons": 1.179, "holes": 1.004}}, "calculated_alignment": "straddling (type I)", "layers": [{"material": "Ba₀.₅Pb₀.₅ZrO₃", "is_an_ordered_model_of_an_alloy": true, "strains_along_the_cell_vectors_in_the_plane_percent": [-1.15, -1.15], "principal_strains_in_the_plane_percent": [-1.15, -1.15], "strain_along_the_growth_percent": 1.34, "mean_bonds_A": {"Zr–O": 2.1}, "mean_B_O_B_angles_degrees": {"in the plane": 163.2, "across the plane": 164.1}, "electronic_permittivity_r2scan": 5.14, "share_of_exact_exchange": 0.194, "orbitals_of_the_edges_r2scan": {"valence": {"O 2p": 0.781, "Pb 6s": 0.212}, "conduction": {"O 2p": 0.018, "Zr 4d": 0.934, "Pb 6p": 0.043}}, "gap_eV": {"r²SCAN": 3.379, "HSE06": 4.118, "dielectric-dependent hybrid": 4.398, "that hybrid with spin–orbit coupling": 4.258}, "structure_before_relaxing_A": {"symbols": ["O", "O", "O", "O", "O", "O", "O", "O", "O", "O", "O", "O", "Zr", "Zr", "Zr", "Zr", "Ba", "Pb", "Ba", "Pb"], "cell": [[5.828, 0.0, 0.0], [0.0, 5.828, 0.0], [0.0, 0.0, 8.397243]], "positions": [[1.3113, 1.6027, -0.209911], [4.2253, 1.3113, 0.209911], [1.6027, 4.5167, -0.209911], [4.5167, 4.2253, 0.209911], [0.291428, 0.0, 2.099311], [2.622572, 2.914, 2.099311], [1.3113, 1.6027, 4.408533], [4.2253, 1.3113, 3.988711], [1.6027, 4.5167, 4.408533], [4.5167, 4.2253, 3.988711], [-0.291428, 0.0, 6.297932], [3.205428, 2.914, 6.297932], [0.0, 0.0, 0.0], [2.914, 2.914, 0.0], [0.0, 0.0, 4.198622], [2.914, 2.914, 4.198622], [2.914, 0.0, 2.099311], [0.0, 2.914, 2.099311], [2.914, 0.0, 6.297932], [0.0, 2.914, 6.297932]]}, "structure_after_relaxing_A": {"symbols": ["O", "O", "O", "O", "O", "O", "O", "O", "O", "O", "O", "O", "Zr", "Zr", "Zr", "Zr", "Ba", "Pb", "Ba", "Pb"], "cell": [[5.828, 0.0, 0.0], [0.0, 5.828, 0.0], [0.0, 0.0, 8.450646]], "positions": [[1.281207, 1.632803, 8.209744], [4.18421, 1.270193, -0.00027], [1.64379, 4.557807, 8.450916], [4.546793, 4.195197, 0.240902], [0.14058, 0.258753, 2.112662], [2.655392, 2.773012, 2.112662], [1.281207, 1.632803, 4.466225], [4.18421, 1.270193, 4.225593], [1.64379, 4.557807, 4.225054], [4.546793, 4.195197, 3.984421], [5.68742, -0.258753, 6.337985], [3.172608, 3.054988, 6.337985], [0.0, -0.0, -0.0], [2.914, 2.914, -0.0], [0.0, -0.0, 4.225323], [2.914, 2.914, 4.225323], [2.968075, -0.053951, 2.112662], [0.139393, 2.774739, 2.112662], [2.859925, 0.053951, 6.337985], [-0.139393, 3.053261, 6.337985]]}}, {"material": "Ba₀.₅Sr₀.₅Hf₀.₇₅Sn₀.₂₅O₃", "is_an_ordered_model_of_an_alloy": true, "strains_along_the_cell_vectors_in_the_plane_percent": [0.0, 0.0], "principal_strains_in_the_plane_percent": [0.0, 0.0], "strain_along_the_growth_percent": 0.08, "mean_bonds_A": {"Hf–O": 2.078, "Sn–O": 2.066}, "mean_B_O_B_angles_degrees": {"in the plane": 168.8, "across the plane": 165.7}, "electronic_permittivity_r2scan": 4.14, "share_of_exact_exchange": 0.241, "orbitals_of_the_edges_r2scan": {"valence": {"O 2p": 0.998}, "conduction": {"O 2p": 0.012, "Hf 5d": 0.983}}, "gap_eV": {"r²SCAN": 4.754, "HSE06": 5.804, "dielectric-dependent hybrid": 6.477, "that hybrid with spin–orbit coupling": 6.441}, "structure_before_relaxing_A": {"symbols": ["O", "O", "O", "O", "O", "O", "O", "O", "O", "O", "O", "O", "Hf", "Hf", "Hf", "Sn", "Ba", "Sr", "Ba", "Sr"], "cell": [[5.828, 0.0, 0.0], [0.0, 5.828, 0.0], [0.0, 0.0, 8.243]], "positions": [[1.3113, 1.6027, -0.206051], [4.2253, 1.3113, 0.206051], [1.6027, 4.5167, -0.206051], [4.5167, 4.2253, 0.206051], [0.291434, 0.0, 2.06075], [2.622566, 2.914, 2.06075], [1.3113, 1.6027, 4.327551], [4.2253, 1.3113, 3.915449], [1.6027, 4.5167, 4.327551], [4.5167, 4.2253, 3.915449], [-0.291434, 0.0, 6.18225], [3.205434, 2.914, 6.18225], [0.0, 0.0, 0.0], [2.914, 2.914, 0.0], [0.0, 0.0, 4.1215], [2.914, 2.914, 4.1215], [2.914, 0.0, 2.06075], [0.0, 2.914, 2.06075], [2.914, 0.0, 6.18225], [0.0, 2.914, 6.18225]]}, "structure_after_relaxing_A": {"symbols": ["O", "O", "O", "O", "O", "O", "O", "O", "O", "O", "O", "O", "Hf", "Hf", "Hf", "Sn", "Ba", "Sr", "Ba", "Sr"], "cell": [[5.828, 0.0, 0.0], [0.0, 5.828, 0.0], [0.00832, -0.010713, 8.249581]], "positions": [[1.304769, 1.608116, 8.001965], [4.238657, 1.325173, 0.03082], [1.597664, 4.492115, 8.218761], [4.531552, 4.209172, 0.247617], [0.165276, 0.188458, 2.064093], [2.680524, 2.786033, 2.06949], [1.418209, 1.50324, 4.370302], [4.370846, 1.456185, 4.092019], [1.465475, 4.361102, 4.157562], [4.418112, 4.314047, 3.879279], [5.671044, -0.19917, 6.185488], [3.155796, 3.031254, 6.180091], [-0.0, -0.0, 0.0], [2.914, 2.914, 0.0], [0.00416, -0.005356, 4.124791], [2.91816, 2.908644, 4.124791], [2.932184, -0.027147, 2.073371], [0.024834, 2.868583, 2.087887], [2.904137, 0.016435, 6.17621], [-0.016513, 2.948704, 6.161694]]}}], "superlattice": {"thicknesses_A": {"Ba₀.₅Pb₀.₅ZrO₃": 23.2, "Ba₀.₅Sr₀.₅Hf₀.₇₅Sn₀.₂₅O₃": 26.8}, "atoms_held": [1, 3, 6, 8, 11, 14, 17, 20, 23, 26, 29, 31, 34, 36, 39, 42, 45, 48, 51, 53, 56, 59, 63, 66, 70, 73, 76, 79, 82, 85, 89, 92, 95, 98, 102, 105, 108, 111, 115, 118], "structure_before_relaxing_A": {"symbols": ["O", "O", "O", "O", "O", "O", "O", "O", "O", "O", "O", "O", "O", "O", "O", "O", "O", "O", "O", "O", "O", "O", "O", "O", "O", "O", "O", "O", "O", "O", "O", "O", "O", "Zr", "Zr", "Zr", "Zr", "Zr", "Zr", "Zr", "Zr", "Zr", "Zr", "Zr", "Ba", "Ba", "Ba", "Pb", "Pb", "Pb", "Ba", "Ba", "Pb", "Pb", "Pb", "O", "O", "O", "O", "O", "O", "O", "O", "O", "O", "O", "O", "O", "O", "O", "O", "O", "O", "O", "O", "O", "O", "O", "O", "O", "O", "O", "O", "O", "O", "O", "O", "O", "O", "O", "O", "O", "O", "O", "Hf", "Hf", "Hf", "Hf", "Hf", "Hf", "Hf", "Hf", "Hf", "Hf", "Sn", "Sn", "Sn", "Ba", "Ba", "Ba", "Sr", "Sr", "Sr", "Ba", "Ba", "Ba", "Ba", "Sr", "Sr", "Sr"], "cell": [[5.828, 0.0, 0.0], [0.0, 5.828, 0.0], [0.02704, -0.034817, 50.050415]], "positions": [[1.308247, 1.597986, 49.809513], [1.281207, 1.632803, 8.209744], [1.281207, 1.632803, 16.66039], [4.18421, 1.270193, 8.450376], [4.18421, 1.270193, 16.901022], [1.64379, 4.557807, 0.00027], [1.64379, 4.557807, 8.450916], [1.64379, 4.557807, 16.901562], [4.546793, 4.195197, 8.691548], [4.546793, 4.195197, 17.142194], [0.14058, 0.258753, 2.112662], [0.14058, 0.258753, 10.563308], [0.14058, 0.258753, 19.013954], [2.655392, 2.773012, 2.112662], [2.655392, 2.773012, 10.563308], [2.655392, 2.773012, 19.013954], [1.281207, 1.632803, 4.466225], [1.281207, 1.632803, 12.916871], [1.281207, 1.632803, 21.367517], [4.18421, 1.270193, 4.225593], [4.18421, 1.270193, 12.676239], [4.18421, 1.270193, 21.126885], [1.64379, 4.557807, 4.225054], [1.64379, 4.557807, 12.6757], [1.64379, 4.557807, 21.126346], [4.546793, 4.195197, 3.984421], [4.546793, 4.195197, 12.435067], [4.546793, 4.195197, 20.885713], [5.68742, 5.569247, 6.337985], [5.68742, 5.569247, 14.788631], [3.172608, 3.054988, 6.337985], [3.172608, 3.054988, 14.788631], [3.172608, 3.054988, 23.239277], [-0.0, -0.0, -0.0], [5.828, -0.0, 8.450646], [5.828, -0.0, 16.901292], [2.914, 2.914, 8.450646], [2.914, 2.914, 16.901292], [5.828, -0.0, 4.225323], [5.828, -0.0, 12.675969], [5.828, -0.0, 21.126615], [2.914, 2.914, 4.225323], [2.914, 2.914, 12.675969], [2.914, 2.914, 21.126615], [2.968075, 5.774049, 2.112662], [2.968075, 5.774049, 10.563308], [2.968075, 5.774049, 19.013954], [0.139393, 2.774739, 2.112662], [0.139393, 2.774739, 10.563308], [0.139393, 2.774739, 19.013954], [2.859925, 0.053951, 6.337985], [2.859925, 0.053951, 14.788631], [5.688607, 3.053261, 6.337985], [5.688607, 3.053261, 14.788631], [5.688607, 3.053261, 23.239277], [1.298529, 1.61615, 25.054056], [1.306849, 1.605438, 33.303637], [1.315169, 1.594725, 41.553218], [4.240737, 1.322495, 25.332492], [4.249057, 1.311782, 33.582073], [4.257377, 1.301068, 41.831654], [4.238657, 1.325173, 0.03082], [1.591424, 4.50015, 25.270852], [1.599744, 4.489437, 33.520433], [1.608064, 4.478724, 41.770014], [4.533632, 4.206494, 25.549289], [4.541952, 4.195781, 33.79887], [4.550272, 4.185068, 42.048451], [4.531552, 4.209172, 0.247617], [0.167356, 0.185779, 27.365765], [0.175676, 0.175066, 35.615346], [0.183996, 0.164353, 43.864927], [2.682604, 2.783355, 27.371162], [2.690924, 2.772642, 35.620743], [2.699244, 2.761928, 43.870324], [1.420289, 1.500561, 29.671974], [1.428609, 1.489848, 37.921555], [1.436929, 1.479135, 46.171136], [4.372926, 1.453507, 29.393691], [4.381246, 1.442793, 37.643272], [4.389566, 1.43208, 45.892853], [1.467555, 4.358424, 29.459234], [1.475875, 4.34771, 37.708815], [1.484195, 4.336997, 45.958396], [4.420192, 4.311368, 29.180951], [4.428512, 4.300656, 37.430532], [4.436832, 4.289942, 45.680113], [5.664804, 5.636865, 23.237579], [5.673124, 5.626152, 31.48716], [5.681444, 5.615439, 39.736741], [5.689764, 5.604726, 47.986322], [3.157876, 3.028576, 31.481763], [3.166196, 3.017863, 39.731344], [3.174516, 3.00715, 47.980925], [5.83008, -0.002679, 25.301672], [5.8384, -0.013392, 33.551253], [5.84672, -0.024105, 41.800834], [2.91608, 2.911322, 25.301672], [2.9244, 2.900608, 33.551253], [2.93272, 2.889896, 41.800834], [2.914, 2.914, -0.0], [5.83424, -0.008035, 29.426463], [5.84256, -0.018748, 37.676044], [5.85088, -0.029461, 45.925625], [2.92024, 2.905966, 29.426463], [2.92856, 2.895252, 37.676044], [2.93688, 2.88454, 45.925625], [2.934264, 5.798175, 27.375043], [2.942584, 5.787462, 35.624624], [2.950904, 5.776749, 43.874205], [0.026914, 2.865905, 27.389559], [0.035234, 2.855192, 35.63914], [0.043554, 2.844479, 43.888721], [2.897897, 0.024469, 23.228301], [2.906217, 0.013756, 31.477882], [2.914537, 0.003043, 39.727463], [2.922857, -0.00767, 47.977044], [5.813567, 2.946026, 31.463366], [5.821887, 2.935313, 39.712947], [5.830207, 2.9246, 47.962528]]}, "structure_after_relaxing_A": {"symbols": ["O", "O", "O", "O", "O", "O", "O", "O", "O", "O", "O", "O", "O", "O", "O", "O", "O", "O", "O", "O", "O", "O", "O", "O", "O", "O", "O", "O", "O", "O", "O", "O", "O", "Zr", "Zr", "Zr", "Zr", "Zr", "Zr", "Zr", "Zr", "Zr", "Zr", "Zr", "Ba", "Ba", "Ba", "Pb", "Pb", "Pb", "Ba", "Ba", "Pb", "Pb", "Pb", "O", "O", "O", "O", "O", "O", "O", "O", "O", "O", "O", "O", "O", "O", "O", "O", "O", "O", "O", "O", "O", "O", "O", "O", "O", "O", "O", "O", "O", "O", "O", "O", "O", "O", "O", "O", "O", "O", "O", "Hf", "Hf", "Hf", "Hf", "Hf", "Hf", "Hf", "Hf", "Hf", "Hf", "Sn", "Sn", "Sn", "Ba", "Ba", "Ba", "Sr", "Sr", "Sr", "Ba", "Ba", "Ba", "Ba", "Sr", "Sr", "Sr"], "cell": [[5.828, 0.0, 0.0], [0.0, 5.828, 0.0], [0.02704, -0.034817, 50.050415]], "positions": [[1.293575, 1.623644, 49.806641], [1.281207, 1.632803, 8.209744], [1.283716, 1.630571, 16.658437], [4.18421, 1.270193, 8.450376], [4.185892, 1.273009, 16.898765], [1.620465, 4.533036, -0.012209], [1.64379, 4.557807, 8.450916], [1.641446, 4.556373, 16.896759], [4.546793, 4.195197, 8.691548], [4.542688, 4.199403, 17.138292], [0.151727, 0.267365, 2.123731], [0.14058, 0.258753, 10.563308], [0.140563, 0.257744, 19.00853], [2.649928, 2.77518, 2.101816], [2.655392, 2.773012, 10.563308], [2.654593, 2.776959, 19.010443], [1.279678, 1.63733, 4.466839], [1.281207, 1.632803, 12.916871], [1.270607, 1.644524, 21.35353], [4.182168, 1.269383, 4.222496], [4.18421, 1.270193, 12.676239], [4.173178, 1.260422, 21.116402], [1.646606, 4.559932, 4.226982], [1.64379, 4.557807, 12.6757], [1.655153, 4.569663, 21.124678], [4.542692, 4.200309, 3.98927], [4.546793, 4.195197, 12.435067], [4.559116, 4.183014, 20.884044], [5.68841, 5.571905, 6.340074], [5.68742, 5.569247, 14.788631], [3.17324, 3.051691, 6.336345], [3.172608, 3.054988, 14.788631], [3.177709, 3.051976, 23.229621], [0.001123, -0.009523, 0.013752], [5.828, 0.0, 8.450646], [5.827668, -0.000418, 16.897244], [2.914, 2.914, 8.450646], [2.91402, 2.914538, 16.897793], [5.827748, -0.001099, 4.230351], [5.828, 0.0, 12.675969], [5.830506, 0.000161, 21.11716], [2.914709, 2.914608, 4.222833], [2.914, 2.914, 12.675969], [2.915531, 2.911653, 21.119538], [2.969508, 5.769951, 2.115275], [2.968075, 5.774049, 10.563308], [2.967984, 5.773371, 19.005523], [0.15266, 2.758949, 2.100972], [0.139393, 2.774739, 10.563308], [0.140085, 2.772472, 19.010628], [2.861473, 0.05313, 6.337825], [2.859925, 0.053951, 14.788631], [5.689701, 3.049484, 6.33644], [5.688607, 3.053261, 14.788631], [5.684622, 3.062676, 23.228901], [1.358785, 1.556983, 25.100986], [1.306849, 1.605438, 33.303637], [1.312665, 1.597448, 41.555122], [4.263466, 1.339531, 25.344772], [4.249057, 1.311782, 33.582073], [4.253684, 1.297555, 41.827209], [4.196532, 1.30159, 0.008775], [1.578212, 4.481811, 25.314593], [1.599744, 4.489437, 33.520433], [1.610275, 4.481226, 41.774566], [4.517701, 4.224717, 25.56677], [4.541952, 4.195781, 33.79887], [4.553113, 4.182553, 42.047308], [4.512086, 4.216727, 0.222987], [0.154445, 0.183308, 27.370596], [0.175676, 0.175066, 35.615346], [0.17612, 0.167091, 43.864091], [2.69604, 2.782595, 27.384688], [2.690924, 2.772642, 35.620743], [2.707967, 2.75796, 43.869892], [1.422151, 1.500734, 29.674157], [1.428609, 1.489848, 37.921555], [1.446414, 1.467234, 46.163238], [4.376688, 1.459799, 29.407431], [4.381246, 1.442793, 37.643272], [4.402013, 1.446114, 45.904296], [1.464561, 4.358756, 29.459408], [1.475875, 4.34771, 37.708815], [1.468163, 4.322597, 45.943297], [4.417631, 4.316918, 29.190618], [4.428512, 4.300656, 37.430532], [4.42243, 4.30254, 45.689802], [5.678393, 5.571906, 23.220638], [5.674326, 5.625205, 31.490234], [5.681444, 5.615439, 39.736741], [5.707728, 5.605068, 47.986965], [3.155634, 3.032333, 31.485703], [3.166196, 3.017863, 39.731344], [3.153586, 3.008218, 47.982563], [5.828066, 0.007429, 25.31196], [5.8384, -0.013392, 33.551253], [5.84584, -0.023164, 41.799983], [2.905503, 2.915387, 25.320632], [2.9244, 2.900608, 33.551253], [2.93378, 2.889953, 41.800649], [2.921013, 2.909098, 0.004373], [5.83256, -0.004648, 29.43177], [5.84256, -0.018748, 37.676044], [5.850644, -0.028942, 45.923611], [2.921052, 2.908977, 29.434353], [2.92856, 2.895252, 37.676044], [2.933651, 2.883831, 45.925938], [2.929254, 5.806883, 27.380854], [2.942584, 5.787462, 35.624624], [2.949323, 5.778553, 43.874241], [0.023382, 2.878171, 27.396001], [0.035234, 2.855192, 35.63914], [0.044681, 2.847926, 43.890427], [2.866914, 0.049377, 23.230972], [2.906116, 0.014314, 31.479991], [2.914537, 0.003043, 39.727463], [2.923876, -0.013651, 47.978987], [5.813032, 2.947428, 31.465097], [5.821887, 2.935313, 39.712947], [5.823496, 2.918783, 47.953023]]}}, "run_times": ["r²SCAN relaxation of a strained layer in the DFT code, 4 runs (20 atoms): 37 to 85 s each on 16 vCPUs (AMD EPYC, Intel Xeon).", "r²SCAN bands and permittivity of a strained layer in the DFT code, 2 runs (20 atoms): 101 to 176 s each on 16 vCPUs (AMD EPYC).", "r²SCAN, HSE06, dielectric-dependent hybrid and spin–orbit levels of a strained layer in the DFT code, 2 runs (20 atoms): 256 to 351 s each on 16 vCPUs (AMD EPYC).", "r²SCAN relaxation of the superlattice (120 atoms): 372 s on 16 vCPUs (Intel Xeon)."]}